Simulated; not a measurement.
{"formula": "La12ScSn3", "space_group": "P4/mmm", "property": "Bader charges", "method": {"name": "r²SCAN, with Bader's analysis of the density", "program": "our DFT code", "known_error": "In our tests on over 100 crystals, our DFT code's and VASP's mean charges of an element differed by 0.01 e in the median, and by about 0.3 e at most, in perchlorates, where our DFT code's match a calculation with all the electrons."}, "notes": ["Sites are numbered by element in the order of the structure's list, and are given only where an element's atoms differ by 0.05 e or more.", "A Bader charge is not an oxidation state: in a salt it's usually smaller, and in an alloy it also counts how the atoms share the space.", "Our own script averages the atoms' charges, and gives any maximum of the density on a bond between two like atoms of a non-metal or metalloid to those atoms.", "The values leave out spin–orbit coupling.", "The remaining notes are on the crystal's structure and ground state.", "r²SCAN can give a metal moments that are too large, or that the real one lacks, and can choose the wrong order."], "caution": "Some of these results are doubtful; see the notes after them.", "values": {"mean_charges_e": null}, "structure": {"cell": {"a": 5.06, "c": 20.426}, "sites": [["La", "1a", 0, 0, 0], ["La", "1b", 0, 0, 0.5], ["La", "2g", 0, 0, 0.2522], ["La", "4i", 0, 0.5, 0.1282], ["La", "4i", 0, 0.5, 0.3767], ["Sc", "1c", 0.5, 0.5, 0], ["Sn", "1d", 0.5, 0.5, 0.5], ["Sn", "2h", 0.5, 0.5, 0.2535]], "relaxed_in": "r²SCAN", "starting_structure": "a calculated one from the Alexandria database"}, "ground_state": {"method": "r²SCAN", "program": "our DFT code", "energy_above_hull_meV_per_atom": 34, "magnetic_order": "antiferromagnetic"}, "notes_on_the_results": {"notes": ["A run for this analysis departs from the ground state's: a moment differs by 0.29 μB. So one of the two isn't converged, or they are in different states. For that reason its figures, which follow, don't count as the crystal's values.", "Bader charges, in e, as each element's mean: La +0.46, Sc −0.06 and Sn −1.82.", "Where an element's atoms differ, their charges by site are: La1 −0.03, La2 +0.61, La3 +0.59, La4 +0.32 and La5 +0.62.", "The atoms' regions have mean volumes, in Å³, of: La 30.7, Sc 29.3 and Sn 41.9."]}, "run_times": {"this_property": ["Our DFT code, r²SCAN single point with Bader charges (32 atoms, 200 k-points, spin-polarised): 12 min on 16 vCPUs (AMD EPYC).", "Our DFT code, r²SCAN single point with Bader charges (32 atoms, 200 k-points, spin-polarised): 5.1 min on 32 vCPUs (AMD EPYC).", "Together these used 5.9 vCPU-hours."]}}